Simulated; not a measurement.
{"formula": "La2Fe3Al9", "space_group": "C2/c", "property": "plasma frequency and Fermi velocity", "method": {"name": "r²SCAN", "program": "The DFT code and BoltzTraP2 26.3.1", "known_error": "In our tests on 28 metals, its plasma frequencies missed the measured ones by 13% in the median and were mostly too high, most of all in the magnets Fe and FeSn, at 1.7 and 2.6 times the measured."}, "notes": ["BoltzTraP2 interpolated the bands from 2414 irreducible k-points. The sums over the Fermi surface are at 300 K, without spin–orbit coupling. The plasma frequency is Drude's, unscreened. All electrons are taken to have one mean free path λ, which isn't calculated. Correlations that make electrons heavier are left out.", "These are the figures of the magnetic order that is given, and can change much with that order.", "The remaining notes are on the crystal's structure and ground state.", "r²SCAN puts the magnetic metals Cr, Fe and Co too low in energy beside many of their compounds, so one that has been made can seem unstable, most of all where that element is among its competing phases.", "A non-collinear magnetic order, of which none was calculated, may be lower.", "r²SCAN can give a metal moments that are too large, or that the real one lacks, and can choose the wrong order."], "values": {"plasma_frequency_eV": 2.0, "rms_fermi_velocity_1e5_m_per_s": 2.33, "resistivity_times_mean_free_path_1e-16_ohm_m2": 31.9, "lowest_plasma_frequency_eV": 1.62, "highest_plasma_frequency_eV": 2.25, "resistivity_times_mean_free_path_along_best_axis_1e-16_ohm_m2": 27.2, "resistivity_times_mean_free_path_along_worst_axis_1e-16_ohm_m2": 43.7, "spin_polarisation_of_current_percent": 7}, "structure": {"cell": {"a": 13.363, "b": 7.516, "c": 10.73, "beta": 114.75}, "sites": [["La", "8f", 0.17, 0.0798, 0.2468], ["Fe", "4c", 0.25, 0.25, 0], ["Fe", "8f", 0.0834, 0.2379, 0.5027], ["Al", "4e", 0, 0.3659, 0.25], ["Al", "8f", 0.0612, 0.0926, 0.9266], ["Al", "8f", 0.0938, 0.4186, 0.0386], ["Al", "8f", 0.1008, 0.3219, 0.7474], ["Al", "8f", 0.2211, 0.4173, 0.4353]], "relaxed_in": "r²SCAN", "starting_structure": "a calculated one from the Alexandria database"}, "ground_state": {"method": "r²SCAN", "program": "dft", "energy_above_hull_meV_per_atom": 94, "magnetic_order": "ferrimagnetic"}, "notes_on_the_results": {"notes": ["The plasma frequency is 2.25 eV along b, 2.07 at 9° from a and 1.62 at 9° from the normal to the ab plane, with a root mean square of 2.00.", "The resistivity times λ is 27.2 × 10⁻¹⁶ Ω m² along b, 29.1 at 11° from a and 43.7 at 11° from the normal to the ab plane, with a harmonic mean of 31.9.", "The mean plasma frequency is 1.46 eV for the majority spin and 1.36 eV for the minority spin, which add in squares. In these sums the two spins have 0.18 and 0.31 states per eV and atom, with root-mean-square velocities of 2.85 and 1.99 × 10⁵ m/s. With one relaxation time, the current's spin polarisation is 7%, in favour of the majority spin."]}, "run_times": {"this_property": ["r²SCAN single point with band energies, 16 runs (28 atoms, 196 k-points, spin-polarised): from 63 s (bands at 403 k-points) to 4.7 min (bands at 402 k-points) on 16 vCPUs, summing to 38 min.", "BoltzTraP2, band interpolation and Boltzmann transport, 5 runs (28 atoms): from 4 s (22 bands, 128 irreducible k-points) to 28 s (22 bands, 2,414 irreducible k-points) on 4 vCPUs (AMD EPYC), summing to 55 s.", "Together these used 10 vCPU-hours."]}}